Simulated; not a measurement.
{"formula": "InAlSb2", "space_group": "I-42d", "property": "large polarons", "method": {"name": "r²SCAN+rVV10, by Fröhlich's model and Feynman's solution of it, from the band masses, the Born charges and the vibrations at Γ, with the response to a field in r²SCAN", "program": "dft", "known_error": "In our tests on six simple semiconductors and halides, the electrons' coupling lay within 20% of the value that follows from measurements in five (listed by Devreese, arXiv:cond-mat/0004497) and was half of it in CuCl (whose measured phonon we took from memory), and holes, edges of d or f bands and compounds of Pb, Bi or Po weren't tested."}, "notes": ["Spin–orbit coupling is left out. Where an edge is made of the levels of In or Sb, other than s levels, it can change that carrier's mass severalfold, and the other values change with the mass.", "Masses are in electron masses, at the polar phonons' energy from each band edge, and α is the Fröhlich coupling. The model leaves out short-range forces, which can trap a carrier whatever its α.", "Here k is in the reciprocal vectors of the cell that is given.", "The remaining notes are on the crystal's structure and ground state.", "Without spin–orbit coupling, a narrow gap in r²SCAN+rVV10 of a compound of Sb, Te, Hg or Tl can be too wide as well as too narrow.", "With spin–orbit coupling a gap in r²SCAN+rVV10 is usually too narrow, so it needn't be nearer the real one than the gap without."], "caution": "Some of these results are doubtful; see the notes after them.", "structure": {"cell": {"a": 6.335, "c": 12.638}, "sites": [["In", "4a", 0, 0, 0], ["Al", "4b", 0, 0, 0.5], ["Sb", "8d", 0.271, 0.25, 0.125]], "relaxed_in": "r²SCAN+rVV10", "starting_structure": "a calculated one from the Alexandria database"}, "values": {"electron_frohlich_coupling": 0.065, "electron_polaron_binding_meV": 1.7, "electron_polaron_mass_m_e": 0.069, "hole_frohlich_coupling": 0.155, "hole_polaron_binding_meV": 4.0, "hole_polaron_mass_m_e": 0.37, "mean_longitudinal_polar_phonon_meV": 26}, "ground_state": {"method": "r²SCAN+rVV10", "program": "dft", "energy_above_hull_meV_per_atom": 0, "magnetic_order": "none"}, "notes_on_the_results": {"notes": ["ε∞ is 11.99 and ε₀ is 13.7, and 1/ε∞ − 1/ε₀, as a mean over directions, is 0.0106. The longitudinal polar modes that screen most lie between 10 and 40 meV. One mean stands for them only roughly.", "Electrons, at Γ: the conductivity mass is 0.069, and α uses ⟨√m⟩² = 0.067. Summed over the polar modes, α is 0.07, and with a mean phonon of 26 meV the length √(ħ/2mω) is 47.1 Å. The polaron is bound by 1.7 meV, and its mass is 0.069. Another valley at a point near k = (0.5, 0.5, 0), 0.09 eV further from the gap, is left out.", "Holes, at Γ: the conductivity mass is 0.36, and α uses ⟨√m⟩² = 0.38, over 3 bands. Summed over the polar modes, α is 0.15, and with a mean phonon of 26 meV the length √(ħ/2mω) is 19.8 Å. The polaron is bound by 4.0 meV, and its mass is 0.37. By direction and band, the masses run from about 0.055 to 1.6 or more, so one mass stands for them only roughly.", "Each band within 0.12 eV of an edge is calculated out to 0.4 Å⁻¹ from it, and interpolated smoothly between the calculated directions. The conductivity mass is from the carriers' mean squared speed in those bands, by Boltzmann's weights. Their kT is set to two fifths of the phonons' energy, so that a parabolic band's current would be carried at that energy.", "For the coupling and the range of masses, a band is taken as a parabola in each direction, which understates α and the polaron's mass where it flattens further out. Where it doesn't reach the phonons' energy, the parabola is fitted where it comes nearest to that, and is rough. In the coupling, a split-off band counts by its Boltzmann factor at 300 K, or is left out if it's over 0.04 eV away and flat in some direction. A polaron's mass is the conductivity mass times the factor that Feynman's whole solution gives for the ellipsoid that best fits its band.", "With so narrow a calculated gap, ε∞ and a light band's mass can be far off, and the polarons' values with them."]}, "run_times": {"this_property": ["r²SCAN+rVV10 finite-difference Γ-point phonons with their ground state (8 atoms, 5×5×5 k-mesh): 1.8 min on 16 vCPUs (AMD EPYC).", "r²SCAN DFPT permittivity and Born charges with their ground state (8 atoms, 5×5×5 k-mesh, 10×10×10 k-mesh for the field's response in a reduced basis): 2.9 min on 16 vCPUs (AMD EPYC).", "r²SCAN+rVV10 single point with band energies, 16 runs (8 atoms, 36 k-points): from 17 s (bands at 6 k-points) to 52 s (bands at 16 k-points) on 4 vCPUs, summing to 8.4 min.", "Together these used 1.8 vCPU-hours."]}}